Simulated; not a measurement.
{"formula": "Hf3Fe2Ru", "space_group": "P4/mmm", "property": "electric field gradients and quadrupole couplings", "method": {"name": "r²SCAN", "program": "dft", "known_error": "In our tests on 74 crystals, none a known magnet or with a U, 83 quadrupole couplings lay typically 10% from the measured ones, but small ones can be far off, and in four salts with nearly degenerate d orbitals Fe's Mössbauer splittings were mostly 1.6 to 3 times too large."}, "notes": ["The gradients are for atoms at rest. Vzz is the tensor's principal value of largest size. A coupling is the size of eQVzz/h, for the isotope's tabulated quadrupole moment Q (Stone, IAEA, INDC(NDS)-0833, 2021). A site's number counts its element's sites in the structure's order.", "Spin–orbit coupling is left out, which can move the gradients at and beside Hf. In our tests it moved some heavy elements' by next to nothing, and Bi's in Bi₂Se₃ by over half.", "The gradients are those of the magnetic state, whose order, uneven filling of the orbitals or slight distortion can give a site a gradient or an asymmetry that the structure's symmetry forbids. Where it makes a site's atoms differ, the largest is given. An NQR line leaves out the hyperfine field of that order, which would split it.", "The remaining notes are on the crystal's structure and ground state.", "r²SCAN puts the magnetic metals Cr, Fe and Co too low in energy beside many of their compounds, so one that has been made can seem unstable, most of all where that element is among its competing phases.", "r²SCAN can give a metal moments that are too large, or that the real one lacks, and can choose the wrong order."], "caution": "Some of these results are doubtful; see the notes after them.", "structure": {"cell": {"a": 3.183, "c": 9.449}, "sites": [["Hf", "1a", 0, 0, 0], ["Hf", "2g", 0, 0, 0.3271], ["Fe", "2h", 0.5, 0.5, 0.1645], ["Ru", "1d", 0.5, 0.5, 0.5]], "relaxed_in": "r²SCAN", "starting_structure": "a calculated one from the Alexandria database"}, "values": {"sites": {"Hf1": {"Vzz_1e21_V_per_m2": 3.44, "asymmetry": 0.0, "Vzz_axis": "along c", "isotope": "177Hf", "quadrupole_coupling_size_MHz": 280, "highest_NQR_line_MHz": 60.1}, "Hf2": {"Vzz_1e21_V_per_m2": 0.95, "asymmetry": 0.0, "Vzz_axis": "along c", "isotope": "177Hf", "quadrupole_coupling_size_MHz": 77.7, "highest_NQR_line_MHz": 16.6}, "Fe": {"Vzz_1e21_V_per_m2": -0.01}, "Ru": {"Vzz_1e21_V_per_m2": 0.1, "asymmetry": 0.0, "isotope": "101Ru", "quadrupole_coupling_size_MHz": 1.12, "highest_NQR_line_MHz": 0.335}}}, "ground_state": {"method": "r²SCAN", "program": "dft", "energy_above_hull_meV_per_atom": 42, "magnetic_order": "antiferromagnetic"}, "notes_on_the_results": {"notes": ["At Fe and Ru, a coarser mesh of k-points may change the gradient by up to a quarter, or by 0.04 × 10²¹ V/m² where it is small.", "At Fe the asymmetry comes out as 0.00. Only Vzz is given as a value, and it shows only that the gradient is near zero, since in a metal so small a one may be mostly the k-mesh's noise."]}, "run_times": {"this_property": ["r²SCAN single point with electric field gradients, 4 runs (6 atoms, spin-polarised): from 64 s to 6.2 min (both of those: 1,960 k-points) on 16 vCPUs (AMD EPYC), summing to 12 min."]}}